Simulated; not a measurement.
{"formula": "EuCrGeO5", "space_group": "Pbam", "property": "magnetic ordering temperature, exchange couplings and magnons", "method": {"name": "r²SCAN+U (U = 1 eV on Cr and 5.4 eV on Eu) linear response, with a classical Monte Carlo", "program": "The DFT code and UppASD 6.0.2", "known_error": "Our tests had too few crystals with such spins to give its error."}, "notes": ["These values belong to the calculated collinear order, which may well not be the real one, and another order would have others.", "The spins are turned slightly, with all the electrons free to relax, and the energy is mapped on E = −Σ J e·e over pairs of unit vectors, so a positive J favours parallel spins.", "The response is on a k-mesh of 54 points, with 652 empty bands and a smearing of 0.05 eV.", "The Curie–Weiss temperature is much rougher than an ordering temperature, and can have the wrong sign where couplings compete.", "With a U the couplings and magnons may still be too strong. Classical spins order too low, which can hide that in the temperature.", "The remaining notes are on the crystal's structure and ground state.", "r²SCAN puts Eu's filled 4f levels too high, which narrows the gap of a compound of divalent Eu or closes it, and its volume can be 5% too small. It also binds trivalent Eu too weakly, by about 0.6 eV for each Eu atom beyond its usual error, in our test against measurement.", "Beside the open 4f shell of trivalent Ce, Eu or Yb, the gap in r²SCAN+U usually opens at the 4f levels, and was 4 to 8 times too narrow in our tests on five oxides.", "r²SCAN+U can choose the wrong magnetic order, or give one to a crystal that really has none."], "caution": "Some of these results are doubtful; see the notes after them.", "values": {"neel_temperature_K": null}, "structure": {"cell": {"a": 7.465, "b": 8.489, "c": 5.753}, "sites": [["Eu", "4g", 0.1477, 0.3272, 0], ["Cr", "4e", 0, 0, 0.255], ["Ge", "4h", 0.1123, 0.6429, 0.5], ["O", "4f", 0, 0.5, 0.2914], ["O", "4g", 0.1591, 0.0552, 0], ["O", "4h", 0.1643, 0.0736, 0.5], ["O", "8i", 0.1031, 0.7843, 0.2594]], "relaxed_in": "r²SCAN+U (U = 1 eV on Cr)", "starting_structure": "a measured one from the Crystallography Open Database"}, "ground_state": {"method": "r²SCAN+U", "program": "dft", "energy_above_hull_meV_per_atom": 0, "magnetic_order": "antiferromagnetic"}, "notes_on_the_results": {"notes": ["None of the figures below is given as a value, since its Eu has the moment of the trivalent ion, whose real orbital moment cancels its spin, so that the real crystal may lack the model's spins on Eu.", "In this calculation it is an insulator, with a gap of 0.60 eV. That is judged on a k-mesh, between whose points so narrow a gap may close. Its spins are Eu 5.92 and Cr 2.36 μB, within atomic spheres.", "The chief couplings in meV, each with the first atom's number of such neighbours and how their spins lie: Cr–Cr −43.1 (1 at 2.82 Å, opposed), +1.7 (1 at 2.93 Å, parallel), −0.5 (2 at 5.75 Å, opposed); Eu–Cr +1.9 (2 at 3.33 Å, parallel), −1.0 (2 at 3.35 Å, parallel), +0.10 (4 at 5.23 Å, opposed); Eu–Eu +0.28 (1 at 3.67 Å, parallel), −0.03 (2 at 3.96 Å, parallel).", "All of one atom's couplings add up to: Eu +1.78, Cr +48.0 meV. In such a sum each counts as positive where it favours this order. The model fades them out between 7 and 14 Å, and each sum is of the faded ones, though the chief couplings are given whole. In the model, parallel spins lie 22 meV per spin above this order, with the structure held.", "Cooled in UppASD, the model ends in another collinear order, 2.0 meV per spin below this order. That gain is 13.9% of the cooled state's energy. In that state the Eu–Cr pairs at 3.35 Å that are parallel in this order have a mean cosine of −1.00, and the Cr–Cr pairs at 5.65 Å that are parallel in this order have a mean cosine of −1.00.", "In a classical Monte Carlo (UppASD) the cooled state orders at 26 K, against 180 K in mean field. That state isn't the collinear order that was calculated. Couplings from small turns may not hold so far from the calculated order, so they suggest only that turning some spins would lower it. Many other orders have almost the same energy, and the order in which the simulated sample began may only be frozen in, so the Monte Carlo's figure is an upper bound. The Curie–Weiss temperature is −15 K for these classical spins.", "With the same couplings, quantum spins that all had one S would have mean-field and Curie–Weiss temperatures (S + 1)/S times as large as these classical ones. But the model's moments differ in size, and if the real spins do too, no such factor holds.", "The remaining notes are on the crystal's structure and ground state.", "Its Eu has a moment of about 6 μB, which marks it as trivalent, or nearly so. The real trivalent ion has no moment in its ground state, since its orbital moment, which is left out here, cancels its spin. r²SCAN+U also puts its one empty majority-spin 4f level at or just above the Fermi level, which closes any real gap or makes it far too narrow."]}, "run_times": {"this_property": ["r²SCAN+U single point (64 atoms, 24 k-points, spin-polarised, light settings): 20 s on 16 vCPUs (AMD EPYC).", "r²SCAN+U single point with exchange couplings (64 atoms, 54 k-points, spin-polarised): 3.1 h on 32 vCPUs (Intel Xeon).", "UppASD, classical Heisenberg Monte Carlo temperature scan with the model's ground state (16 spins and 1,968 couplings per cell, supercells of some thousands of spins): 32 s on 16 vCPUs (AMD EPYC).", "Together these used 101 vCPU-hours."]}}